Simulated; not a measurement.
{"step": "H in the O vacancy + H on a nearby anion → the vacancy + H₂, in a cell of charge +2", "site": "a vacancy of O", "place": "5.5 Å into the amorphous HfO₂ from interface 1, amorphous HfO₂ under amorphous SiO₂", "stack": "amorphous HfO₂ on amorphous SiO₂", "series": ["the reactions of one O vacancy (at O189, a vacancy of O) in a stack of amorphous HfO₂ on amorphous SiO₂, by the reagent", "the step H in the O vacancy + H on a nearby anion → the vacancy + H₂, in a cell of charge +2, at the O vacancy of amorphous HfO₂ in a stack of amorphous HfO₂ on amorphous SiO₂, by its depth at interface 1, amorphous HfO₂ under amorphous SiO₂"], "model": "The clean cell has 225 atoms and is 11.0 × 11.0 Å in the plane. It repeats 12 Å of amorphous HfO₂ and 12 Å of amorphous SiO₂, with no vacuum. The periodic stack has 12 Å of amorphous HfO₂ and 12 Å of amorphous SiO₂, with two abrupt interfaces and no hydrogen. Both glasses were melted and quenched together, with walls to keep their cations from mixing, on the learned potential NEP89, and then annealed on the learned potential PET-MAD, while a restraint kept the layers from polarising along the normal. This one was chosen from 12 that r²SCAN relaxed, by their energies, gaps, built-in fields and odd coordinations. r²SCAN aged it by keeping whichever of 441 local disturbances lowered it, and relaxed its atoms and its period at a fixed area. It is one model of many possible local structures.", "method": "Plane-wave PAW DFT in our DFT code, with waves that fade out about a cutoff of 510 eV and end at 561, the one k-point (¼, ¼, ¼) and 0.01 eV of Gaussian smearing. A model of springs sketched routes for this step, with its possible partners and the sides from which they meet. A learned potential followed those, and proposed 4 routes. The meta-GGA r²SCAN took a single point at each one's top, and relaxed the ends of each, with all atoms free in a fixed lattice. It ran a climbing-image nudged elastic band of five inner images on 1 of them. The screened hybrid HSE06 then relaxed that route's ends and band again. The values in the double range-separated hybrid HISS are single points on HSE06's structures. A charge's periodic images are removed by this study's own solution of Komsa and Pasquarello's model for layered dielectrics. A band edge is the bulk's in the same functional, lined up by the potential in its layer. Every functional's start, top and end were solved with a search for lower electronic states. This is one step at one site of one model, and another mechanism can be lower. The energies have no vibrations, tunnelling or temperature.", "known_errors": "Against 10 measured activation energies of H₂'s reaction with dangling bonds and of the H's loss, with zero-point terms, HSE06 was 0.35 eV off on average (16% of their size). That missed our marks, but beat predicting no change between like cases. The others' mean misses were: HISS 0.36 eV (17%), r²SCAN 0.39 eV (18%). At the Si and Ge of a channel, its barriers counted from H₂ in the gas were on average 0.33 eV too low (21%), and its energies to free an H atom 0.48 eV too high (18%). Some of the measured barriers count from H₂ dissolved in the oxide, which could move that first error by 0.1 eV (6%) either way. Those are all in Si, SiGe, SiC or SiO₂, and no other material's, passivant's or step's energy was checked. In 162 cases drawn at random, a wider search from another seed found a top over 0.1 eV lower in r²SCAN for 11, by up to 1.05 eV (65% of its barrier). In 124 cases, VASP's r²SCAN barrier on the same structures differed by 0.01 eV on average (0.9%).", "notes": ["In r²SCAN another route's end, with the products placed otherwise, lies 0.08 eV under this one's, so the barrier from there is that much higher.", "The two paths differ in whether Hf37–H226 changes, so some of the functionals' spread may come from that."], "conventions": "The reaction energy is the end's less the start's. Each is this route's own local minimum, with the reactants or the products side by side, and their lowest form can lie well under it. Atoms keep their numbers in the clean stack, but for added ones and the site's own H, which follow those, and z runs across the layers. Each near atom is given in one periodic image, so a bond may cross the cell's edge. An IAO charge is an atom's charge in our DFT code's intrinsic atomic orbitals. This thin cell's gap is wider than the bulk's, so it can hold a carrier on atoms that it would leave in a thick layer.", "bonds_in_HSE06": {"broken": ["Hf7–H226", "Hf37–H226", "O107–H227"], "formed": ["H226–H227"]}, "barrier_eV": {"HSE06": 1.05, "HISS": 1.17, "r²SCAN": 0.94}, "reverse_barrier_eV": {"HSE06": 0.32, "HISS": 0.37, "r²SCAN": 0.3}, "reaction_energy_eV": {"HSE06": 0.74, "HISS": 0.81, "r²SCAN": 0.64}, "agreement_of_the_functionals": {"spread_of_the_barrier": "0.23 eV, or 22% of HSE06's barrier", "all_give_the_reaction_energy_one_sign": true}, "paths": {"HSE06": {"distance_along_it_angstrom": [0.0, 0.53, 1.1, 1.68, 2.22, 2.74, 3.33], "uncorrected_energy_eV": [0.0, 0.08, 0.38, 1.06, 0.86, 0.78, 0.74], "lengths_angstrom": {"Hf7–H226": [2.07, 2.05, 2.17, 2.54, 2.6, 2.6, 2.59], "Hf33–H226": [2.51, 2.64, 2.67, 2.61, 2.7, 2.84, 2.76], "Hf37–H226": [2.06, 2.03, 2.04, 2.12, 2.26, 2.4, 2.51], "O107–H227": [1.0, 0.98, 0.98, 1.36, 1.85, 2.12, 2.46], "H226–H227": [2.38, 2.17, 1.62, 0.93, 0.78, 0.76, 0.77]}}, "r²SCAN": {"distance_along_it_angstrom": [0.0, 0.57, 1.22, 1.78, 2.29, 2.87, 3.43], "uncorrected_energy_eV": [0.0, 0.08, 0.39, 0.94, 0.78, 0.68, 0.63], "lengths_angstrom": {"Hf7–H226": [2.06, 2.05, 2.19, 2.55, 2.59, 2.58, 2.57], "Hf33–H226": [2.59, 2.71, 2.75, 2.67, 2.74, 2.93, 2.8], "Hf37–H226": [2.02, 2.0, 2.01, 2.09, 2.26, 2.41, 2.43], "O107–H227": [1.01, 0.98, 0.99, 1.37, 1.84, 2.17, 2.51], "H226–H227": [2.42, 2.2, 1.59, 0.92, 0.78, 0.76, 0.77]}}}, "hydrogen's_vibrations_in_r²SCAN": {"moving_atoms_with_all_others_held": ["H226", "H227"], "harmonic_modes_per_cm": {"start": [857, 930, 1117, 1126, 1352, 2742], "top": ["573i", 706, 948, 1203, 1530, 1991], "end": [377, 509, 522, 610, 851, 3843]}, "zero_point_energy_to_add_eV": {"barrier": {"H": -0.108, "D": -0.077}, "reverse_barrier": {"H": -0.021, "D": -0.015}, "reaction_energy": {"H": -0.088, "D": -0.062}}}, "rates": {"about": "Estimates as (kT/h) exp(−barrier/kT), with any zero-point term above, and with no entropy or tunnelling. They are for atoms that already lie as at that end, so the supply of a reactant isn't in them. A barrier under 0.15 eV has none, nor has a path with no top between its ends, or an end that is held or that lies over a dip. The isotope ratio is from the harmonic partition functions of the modes above. An error of 0.1 eV is a factor of 18 at 125 °C, and of 6 at 400 °C.", "forward at 125 °C": {"log10_per_second": {"HSE06": 1.0, "HISS": -0.5, "r²SCAN": 2.4}, "spread_in_decades": 2.9, "rate_over_that_with_D_for_every_moving_H": 2.6}, "forward at 400 °C": {"log10_per_second": {"HSE06": 6.1, "HISS": 5.2, "r²SCAN": 6.9}, "spread_in_decades": 1.7, "rate_over_that_with_D_for_every_moving_H": 1.9}, "reverse at 125 °C": {"log10_per_second": {"HSE06": 9.1, "HISS": 8.5, "r²SCAN": 9.4}, "spread_in_decades": 0.9, "rate_over_that_with_D_for_every_moving_H": 1.9}, "reverse at 400 °C": {"log10_per_second": {"HSE06": 10.9, "HISS": 10.5, "r²SCAN": 11.1}, "spread_in_decades": 0.6, "rate_over_that_with_D_for_every_moving_H": 1.8}}, "electrons_in_HSE06": {"gap of amorphous HfO₂, eV": 5.55, "start": {"iao_charges": {"H226": -0.31, "H227": 0.37, "Hf37": 1.5, "Hf33": 1.57, "Hf7": 1.42, "O107": -0.75}, "localised orbitals over the valence edge of amorphous HfO₂": [{"eV": 5.3, "spin": "both", "filling": 0.0, "largest_shares": {"Hf7": 0.09, "Hf33": 0.08, "Hf37": 0.06, "H226": 0.04}}]}, "top": {"iao_charges": {"H226": -0.19, "H227": 0.22, "Hf37": 1.5, "Hf33": 1.53, "Hf7": 1.48, "O107": -0.77}, "localised orbitals over the valence edge of amorphous HfO₂": [{"eV": 5.32, "spin": "both", "filling": 0.0, "largest_shares": {"Hf7": 0.07, "Hf9": 0.06, "Hf37": 0.06, "Hf6": 0.04}}]}, "end": {"iao_charges": {"H226": -0.05, "H227": 0.11, "Hf37": 1.54, "Hf33": 1.52, "Hf7": 1.47, "O107": -0.77}, "localised orbitals over the valence edge of amorphous HfO₂": [{"eV": 5.18, "spin": "both", "filling": 0.0, "largest_shares": {"Hf37": 0.16, "Hf7": 0.15, "H226": 0.1, "Hf9": 0.05}}]}}, "ends_in_HSE06": {"start": [{"atom": "H226", "bonds_angstrom": {"Hf37": 2.055, "Hf7": 2.068}, "bond_angles_degrees": [95.0]}, {"atom": "H227", "bonds_angstrom": {"O107": 1.002}}, {"atom": "Hf37", "bonds_angstrom": {"O218": 1.949, "H226": 2.055, "O181": 2.077, "O73": 2.103, "O202": 2.112, "O63": 2.178, "O184": 2.384}}, {"atom": "Hf33", "bonds_angstrom": {"O219": 2.074, "O195": 2.101, "O215": 2.107, "O106": 2.107, "O77": 2.118, "O107": 2.162}}, {"atom": "Hf7", "bonds_angstrom": {"O202": 2.008, "O224": 2.037, "O219": 2.04, "H226": 2.068, "O108": 2.092, "O211": 2.28, "O184": 2.32}}, {"atom": "O107", "bonds_angstrom": {"H227": 1.002, "Hf33": 2.162, "Hf38": 2.212, "Hf6": 2.261}, "bond_angles_degrees": [98.4, 100.2, 101.1, 104.8, 123.9, 131.4]}], "end": [{"atom": "H226", "bonds_angstrom": {"H227": 0.768}}, {"atom": "H227", "bonds_angstrom": {"H226": 0.768}}, {"atom": "Hf37", "bonds_angstrom": {"O218": 1.92, "O73": 2.066, "O202": 2.076, "O181": 2.081, "O63": 2.163, "O184": 2.345}}, {"atom": "Hf33", "bonds_angstrom": {"O107": 2.026, "O195": 2.074, "O219": 2.09, "O106": 2.1, "O77": 2.133, "O215": 2.153}}, {"atom": "Hf7", "bonds_angstrom": {"O224": 2.009, "O202": 2.015, "O108": 2.021, "O219": 2.075, "O184": 2.21, "O211": 2.227}}, {"atom": "O107", "bonds_angstrom": {"Hf33": 2.026, "Hf38": 2.104, "Hf6": 2.129}, "bond_angles_degrees": [103.2, 103.8, 132.3]}]}, "near_atoms_in_HSE06_angstrom": {"start": {"H227": [-1.13, 0.12, -0.3], "H226": [1.22, -0.2, -0.26], "O107": [-1.16, 0.73, 0.5], "O73": [-1.3, -0.59, -1.6], "Hf33": [0.59, 1.41, 1.56], "O119": [-1.11, -1.97, 1.04], "Hf37": [0.71, -0.85, -2.14], "O77": [-0.08, -0.23, 2.71], "O219": [2.08, 2.0, 0.24], "O181": [0.0, -2.63, -1.35], "Hf6": [-2.18, -0.47, 2.12], "Hf38": [-1.77, 2.58, -0.55], "O186": [-0.92, 1.98, -2.24], "O202": [1.95, 0.83, -2.46], "Hf18": [-2.05, -2.4, -0.76], "Hf7": [3.06, 0.55, -0.81], "O106": [-0.33, 3.14, 0.79], "O171": [-3.4, -0.99, 0.48], "O184": [2.9, -1.62, -1.6], "O224": [3.57, -0.38, 0.93], "O63": [-0.21, 0.07, -3.89], "O80": [-2.71, 1.53, 2.53], "O215": [2.29, 1.5, 2.8], "O120": [-3.72, 1.91, -0.27], "O195": [-0.13, 2.52, 3.19], "O218": [1.39, -1.74, -3.73], "O211": [3.79, 2.54, -1.66], "O108": [5.13, 0.4, -1.1], "Hf35": [-5.37, -0.7, 0.47]}, "top, those over 0.1 Å from the start": {"H227": [0.0, 0.0, 0.0], "H226": [0.85, -0.34, -0.15], "O107": [-1.01, 0.75, 0.54], "O73": [-1.3, -0.65, -1.72], "Hf33": [0.58, 1.52, 1.65], "Hf6": [-2.11, -0.41, 2.06], "Hf38": [-1.71, 2.5, -0.54], "O184": [2.84, -1.57, -1.46], "O215": [2.32, 1.62, 2.86], "O195": [-0.13, 2.6, 3.26], "Hf35": [-5.35, -0.72, 0.57]}, "end, those over 0.1 Å from the start": {"H227": [0.55, -1.0, 0.39], "H226": [1.28, -0.78, 0.25], "O107": [-1.08, 0.83, 0.61], "O73": [-1.27, -0.64, -1.71], "Hf33": [0.55, 1.51, 1.6], "O219": [2.05, 1.87, 0.19], "Hf6": [-2.09, -0.37, 2.05], "Hf38": [-1.69, 2.49, -0.52], "Hf7": [3.23, 0.52, -0.85], "O106": [-0.27, 3.26, 0.78], "O184": [2.85, -1.57, -1.48], "O215": [2.31, 1.61, 2.83], "O108": [5.23, 0.37, -1.05], "Hf35": [-5.33, -0.74, 0.57]}}, "run_times": ["r²SCAN relaxation in our DFT code (225 atoms): 109 s on 16 vCPUs (AMD EPYC).", "r²SCAN single point with a search for lower states in our DFT code, 4 runs (225 to 226 atoms): 203 to 370 s each on 16 vCPUs (AMD EPYC, Intel Xeon).", "sketches of the reaction's routes from a model of springs, 2 runs: 5 to 6 s each on 2 vCPUs (AMD EPYC).", "searches for saddles and their ends with a learned potential, and not DFT, 2 runs (226 atoms): 40 to 47 s each on one shared H100.", "r²SCAN single point in our DFT code, 14 runs (226 atoms): 40 to 133 s each on 16 vCPUs (AMD EPYC 9755, AMD EPYC 9R45, Intel Xeon, Intel Xeon 6975P-C).", "r²SCAN relaxation of a reaction's end in our DFT code, 30 runs (226 atoms): 129 to 1,337 s each on 16 vCPUs (AMD EPYC, AMD EPYC 9R45, Intel Xeon, Intel Xeon 6975P-C).", "r²SCAN elastic band in our DFT code, 4 runs (226 atoms): 636 to 1,647 s each on 16 vCPUs (AMD EPYC, AMD EPYC 9R45, Intel Xeon 6975P-C).", "HSE06 relaxation in our DFT code (225 atoms): 633 s on 16 vCPUs (AMD EPYC).", "HSE06 single point with a search for lower states in our DFT code (225 atoms): 48 s on one H200.", "HSE06 relaxation of a reaction's end in our DFT code, 2 runs (226 atoms): 986 to 999 s each on 16 vCPUs (AMD EPYC, Intel Xeon).", "HSE06 elastic band in our DFT code (226 atoms): 108 s on one H100.", "HSE06 single point with a search for lower states in our DFT code, 3 runs (226 atoms): 48 to 49 s each on one H100.", "HISS single point with a search for lower states in our DFT code, 3 runs (226 atoms): 65 to 66 s each on one H100.", "HISS single point with a search for lower states in our DFT code (225 atoms): 75 s on one H200.", "r²SCAN displacements of hydrogen in our DFT code, 3 runs (226 atoms): 312 to 621 s each on 16 vCPUs (AMD EPYC, Intel Xeon).", "search of the reaction's routes with the learned potential PET-MAD (226 atoms): 558 s on 16 vCPUs (AMD EPYC)."]}